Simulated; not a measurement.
{"material": "amorphous Mg₀.₇P₀.₃O₁.₄₅ on 4H-SiC", "family": "amorphous insulators on GaN and silicon carbide", "design": {"channel": "4H-SiC", "host": "Mg", "guest": "P", "share": 0.3, "nitrogen": 0}, "what": "one periodic stack of amorphous Mg₀.₇P₀.₃O₁.₄₅ and 4H-SiC(0001), with two interfaces", "formula": "Mg32C120H24O79P14Si120", "method": "Quenched from the melt with the learned potential PET-MAD, and partly relaxed in r²SCAN with the channel's inner planes held. The barriers use this stack's line-up, HSE06 edges for the channel, and dielectric-dependent PBE0 edges for the vibrating glass. The channel is two mirrored halves, whose backs are capped with hydrogen and face each other across a gap.", "check_against_measurements": {"summary": "Barriers for holes were compared with 18 photoemission values from three groups, mostly of simple oxides on GaN. A change of insulator within one group's values was 0.63 eV off, against 1.03 eV for predicting no change, but among the metal oxides alone it was hardly better than predicting no change. Barriers for electrons failed the same check (1.6 eV off, no better than no change), and oxynitrides, the interface's own dipole and the other properties are unchecked.", "properties": {"barrier for holes": {"bar": "missed, with an error in a change of 0.63 eV, where 0.5 was allowed and predicting no change gives 1.03", "least_change_taken_as_resolved": "0.65 eV"}}, "failed": {"barrier for electrons": "an error in a change of 1.63 eV, against a bar of 0.50 and 1.60 for predicting no change"}}, "known_limit": "Against 12 measured cases on GaN and SiC, ten of this method's conduction edges were within about 0.8 eV, as often high as low. MgO's was about 3 eV too low, and that of an oxide of Al and Ti 1.5 eV too high. So a change in the barrier for electrons between insulators was no better than predicting none.", "caveats": ["By our own rule, a cell is partly crystallised if its cations' strongest Bragg peak is over half a perfect crystal's. Glassy ones have 0.15 to 0.4 of it, and some lie between.", "The hybrid's gaps of these glasses can miss those of real films by about 2 eV either way. Silica's is 9.9 eV against a measured 8.9 (Afanas'ev and Stesmans, 2000), and MgO's barriers on GaN are 2.3 eV for holes and 0.1 for electrons, against a measured 1.2 and 2.8 (Supardan and colleagues, 2019)."], "why_null": "On GaN, this method put the conduction edge about 3 eV too low for MgO, and 1.5 eV too high for an oxide of Al and Ti, so it gives no barrier for electrons for insulators like those.", "quench_ps": 13.8, "partly_crystallised": false, "strongest_bragg_peak_of_the_cations": 0.207, "barriers_ev": {"electrons": null, "holes": 3.562}, "r2scan_gap_at_one_k_point_ev": 2.655, "largest_force_left_ev_angstrom": 0.037, "structure_from_learned_potential": {"lattice_angstrom": [[9.228, 5.328, 0.0], [-9.228, 5.328, 0.0], [0.0, 0.0, 45.464]], "sites_fractional": [["Si", 0.0007, 0.4982, 0.6036], ["Si", 0.1663, 0.8347, 0.6027], ["Si", 0.9999, 0.0015, 0.6038], ["Si", 0.1675, 0.3345, 0.6024], ["Si", 0.3349, 0.6706, 0.6024], ["Si", 0.3324, 0.1739, 0.6026], ["Si", 0.5058, 0.5037, 0.6029], ["Si", 0.6704, 0.835, 0.603], ["Si", 0.4975, 0.0047, 0.6023], ["Si", 0.6673, 0.3354, 0.6039], ["Si", 0.8393, 0.6708, 0.6046], ["Si", 0.8305, 0.1653, 0.602], ["C", 0.1667, 0.6674, 0.5894], ["C", 0.3316, 0.0034, 0.589], ["C", 0.165, 0.1685, 0.5886], ["C", 0.3358, 0.503, 0.5897], ["C", 0.5012, 0.837, 0.5895], ["C", 0.5022, 0.3363, 0.589], ["C", 0.6712, 0.6691, 0.5893], ["C", 0.8343, 0.0011, 0.5887], ["C", 0.6654, 0.1685, 0.589], ["C", 0.8353, 0.5014, 0.59], ["C", 0.0017, 0.836, 0.5894], ["C", 0.9997, 0.3327, 0.589], ["Si", 0.1663, 0.6666, 0.5475], ["Si", 0.3328, 0.0006, 0.5475], ["Si", 0.1659, 0.1667, 0.5474], ["Si", 0.3339, 0.5004, 0.5476], ["Si", 0.5003, 0.834, 0.5476], ["Si", 0.5006, 0.334, 0.5475], ["Si", 0.6678, 0.667, 0.5477], ["Si", 0.8337, 0.0001, 0.5474], ["Si", 0.6663, 0.1671, 0.5474], ["Si", 0.8335, 0.5003, 0.5481], ["Si", 1.0, 0.8337, 0.5477], ["Si", 0.9998, 0.3331, 0.5474], ["C", 0.1667, 0.5, 0.5337], ["C", 0.3333, 0.8333, 0.5337], ["C", 0.1667, 1.0, 0.5337], ["C", 0.3333, 0.3333, 0.5337], ["C", 0.5, 0.6667, 0.5337], ["C", 0.5, 0.1667, 0.5337], ["C", 0.6667, 0.5, 0.5337], ["C", 0.8333, 0.8333, 0.5337], ["C", 0.6667, 1.0, 0.5337], ["C", 0.8333, 0.3333, 0.5337], ["C", 0.0, 0.6667, 0.5337], ["C", 0.0, 0.1667, 0.5337], ["Si", 0.1667, 0.5, 0.492], ["Si", 0.3333, 0.8333, 0.492], ["Si", 0.1667, 1.0, 0.492], ["Si", 0.3333, 0.3333, 0.492], ["Si", 0.5, 0.6667, 0.492], ["Si", 0.5, 0.1667, 0.492], ["Si", 0.6667, 0.5, 0.492], ["Si", 0.8333, 0.8333, 0.492], ["Si", 0.6667, 1.0, 0.492], ["Si", 0.8333, 0.3333, 0.492], ["Si", 0.0, 0.6667, 0.492], ["Si", 0.0, 0.1667, 0.492], ["C", 0.1667, 0.6667, 0.4781], ["C", 0.3333, 0.0, 0.4781], ["C", 0.1667, 0.1667, 0.4781], ["C", 0.3333, 0.5, 0.4781], ["C", 0.5, 0.8333, 0.4781], ["C", 0.5, 0.3333, 0.4781], ["C", 0.6667, 0.6667, 0.4781], ["C", 0.8333, 0.0, 0.4781], ["C", 0.6667, 0.1667, 0.4781], ["C", 0.8333, 0.5, 0.4781], ["C", 0.0, 0.8333, 0.4781], ["C", 0.0, 0.3333, 0.4781], ["Si", 0.1667, 0.6667, 0.4366], ["Si", 0.3333, 0.0, 0.4366], ["Si", 0.1667, 0.1667, 0.4366], ["Si", 0.3333, 0.5, 0.4366], ["Si", 0.5, 0.8333, 0.4366], ["Si", 0.5, 0.3333, 0.4366], ["Si", 0.6667, 0.6667, 0.4366], ["Si", 0.8333, 0.0, 0.4366], ["Si", 0.6667, 0.1667, 0.4366], ["Si", 0.8333, 0.5, 0.4366], ["Si", 0.0, 0.8333, 0.4366], ["Si", 0.0, 0.3333, 0.4366], ["C", 1.0, 0.5, 0.4229], ["C", 0.1667, 0.8333, 0.4229], ["C", 0.0, 0.0, 0.4229], ["C", 0.1667, 0.3333, 0.4229], ["C", 0.3333, 0.6667, 0.4229], ["C", 0.3333, 0.1667, 0.4229], ["C", 0.5, 0.5, 0.4229], ["C", 0.6667, 0.8333, 0.4229], ["C", 0.5, 1.0, 0.4229], ["C", 0.6667, 0.3333, 0.4229], ["C", 0.8333, 0.6667, 0.4229], ["C", 0.8333, 0.1667, 0.4229], ["Si", 1.0, 0.5, 0.3812], ["Si", 0.1667, 0.8333, 0.3812], ["Si", 0.0, 0.0, 0.3812], ["Si", 0.1667, 0.3333, 0.3812], ["Si", 0.3333, 0.6667, 0.3812], ["Si", 0.3333, 0.1667, 0.3812], ["Si", 0.5, 0.5, 0.3812], ["Si", 0.6667, 0.8333, 0.3812], ["Si", 0.5, 1.0, 0.3812], ["Si", 0.6667, 0.3333, 0.3812], ["Si", 0.8333, 0.6667, 0.3812], ["Si", 0.8333, 0.1667, 0.3812], ["C", 0.1667, 0.6667, 0.3674], ["C", 0.3333, 0.0, 0.3674], ["C", 0.1667, 0.1667, 0.3674], ["C", 0.3333, 0.5, 0.3674], ["C", 0.5, 0.8333, 0.3674], ["C", 0.5, 0.3333, 0.3674], ["C", 0.6667, 0.6667, 0.3674], ["C", 0.8333, 0.0, 0.3674], ["C", 0.6667, 0.1667, 0.3674], ["C", 0.8333, 0.5, 0.3674], ["C", 0.0, 0.8333, 0.3674], ["C", 0.0, 0.3333, 0.3674], ["H", 0.1667, 0.6667, 0.3438], ["H", 0.3333, 0.0, 0.3438], ["H", 0.1667, 0.1667, 0.3438], ["H", 0.3333, 0.5, 0.3438], ["H", 0.5, 0.8333, 0.3438], ["H", 0.5, 0.3333, 0.3438], ["H", 0.6667, 0.6667, 0.3438], ["H", 0.8333, 0.0, 0.3438], ["H", 0.6667, 0.1667, 0.3438], ["H", 0.8333, 0.5, 0.3438], ["H", 0.0, 0.8333, 0.3438], ["H", 0.0, 0.3333, 0.3438], ["Si", 0.9975, 0.4995, 0.0017], ["Si", 0.1687, 0.8362, 0.9994], ["Si", 0.0025, 0.0007, 0.9979], ["Si", 0.1653, 0.331, 0.0001], ["Si", 0.3347, 0.6688, 1.0], ["Si", 0.3364, 0.172, 0.0004], ["Si", 0.4953, 0.5007, 0.9994], ["Si", 0.6625, 0.833, 0.9997], ["Si", 0.4999, 0.0048, 0.9991], ["Si", 0.668, 0.3356, 0.0023], ["Si", 0.8299, 0.6685, 0.9997], ["Si", 0.8332, 0.1698, 0.0018], ["C", 0.1653, 0.6674, 0.0129], ["C", 0.3335, 0.0024, 0.0135], ["C", 0.166, 0.1657, 0.0139], ["C", 0.3305, 0.4998, 0.0141], ["C", 0.4989, 0.8377, 0.0139], ["C", 0.5028, 0.3377, 0.014], ["C", 0.6636, 0.6668, 0.0139], ["C", 0.8343, 0.0015, 0.0122], ["C", 0.6661, 0.1682, 0.0147], ["C", 0.8331, 0.5029, 0.0144], ["C", 0.0, 0.8339, 0.0128], ["C", 0.0003, 0.3346, 0.0146], ["Si", 0.1665, 0.6669, 0.0552], ["Si", 0.3331, 0.0, 0.0552], ["Si", 0.1663, 0.1661, 0.0552], ["Si", 0.3332, 0.5001, 0.0553], ["Si", 0.4998, 0.8341, 0.0552], ["Si", 0.5006, 0.3345, 0.0556], ["Si", 0.6658, 0.6665, 0.0552], ["Si", 0.8338, 0.0001, 0.0548], ["Si", 0.6661, 0.1663, 0.0559], ["Si", 0.8332, 0.5008, 0.0559], ["Si", 0.0003, 0.8338, 0.0549], ["Si", 0.0005, 0.3336, 0.0559], ["C", 0.1667, 0.5, 0.0691], ["C", 0.3333, 0.8333, 0.0691], ["C", 0.1667, 1.0, 0.0691], ["C", 0.3333, 0.3333, 0.0691], ["C", 0.5, 0.6667, 0.0691], ["C", 0.5, 0.1667, 0.0691], ["C", 0.6667, 0.5, 0.0691], ["C", 0.8333, 0.8333, 0.0691], ["C", 0.6667, 1.0, 0.0691], ["C", 0.8333, 0.3333, 0.0691], ["C", 0.0, 0.6667, 0.0691], ["C", 0.0, 0.1667, 0.0691], ["Si", 0.1667, 0.5, 0.1108], ["Si", 0.3333, 0.8333, 0.1108], ["Si", 0.1667, 1.0, 0.1108], ["Si", 0.3333, 0.3333, 0.1108], ["Si", 0.5, 0.6667, 0.1108], ["Si", 0.5, 0.1667, 0.1108], ["Si", 0.6667, 0.5, 0.1108], ["Si", 0.8333, 0.8333, 0.1108], ["Si", 0.6667, 1.0, 0.1108], ["Si", 0.8333, 0.3333, 0.1108], ["Si", 0.0, 0.6667, 0.1108], ["Si", 0.0, 0.1667, 0.1108], ["C", 0.1667, 0.6667, 0.1246], ["C", 0.3333, 0.0, 0.1246], ["C", 0.1667, 0.1667, 0.1246], ["C", 0.3333, 0.5, 0.1246], ["C", 0.5, 0.8333, 0.1246], ["C", 0.5, 0.3333, 0.1246], ["C", 0.6667, 0.6667, 0.1246], ["C", 0.8333, 0.0, 0.1246], ["C", 0.6667, 0.1667, 0.1246], ["C", 0.8333, 0.5, 0.1246], ["C", 0.0, 0.8333, 0.1246], ["C", 0.0, 0.3333, 0.1246], ["Si", 0.1667, 0.6667, 0.1662], ["Si", 0.3333, 0.0, 0.1662], ["Si", 0.1667, 0.1667, 0.1662], ["Si", 0.3333, 0.5, 0.1662], ["Si", 0.5, 0.8333, 0.1662], ["Si", 0.5, 0.3333, 0.1662], ["Si", 0.6667, 0.6667, 0.1662], ["Si", 0.8333, 0.0, 0.1662], ["Si", 0.6667, 0.1667, 0.1662], ["Si", 0.8333, 0.5, 0.1662], ["Si", 0.0, 0.8333, 0.1662], ["Si", 0.0, 0.3333, 0.1662], ["C", 1.0, 0.5, 0.1799], ["C", 0.1667, 0.8333, 0.1799], ["C", 0.0, 0.0, 0.1799], ["C", 0.1667, 0.3333, 0.1799], ["C", 0.3333, 0.6667, 0.1799], ["C", 0.3333, 0.1667, 0.1799], ["C", 0.5, 0.5, 0.1799], ["C", 0.6667, 0.8333, 0.1799], ["C", 0.5, 1.0, 0.1799], ["C", 0.6667, 0.3333, 0.1799], ["C", 0.8333, 0.6667, 0.1799], ["C", 0.8333, 0.1667, 0.1799], ["Si", 1.0, 0.5, 0.2215], ["Si", 0.1667, 0.8333, 0.2215], ["Si", 0.0, 0.0, 0.2215], ["Si", 0.1667, 0.3333, 0.2215], ["Si", 0.3333, 0.6667, 0.2215], ["Si", 0.3333, 0.1667, 0.2215], ["Si", 0.5, 0.5, 0.2215], ["Si", 0.6667, 0.8333, 0.2215], ["Si", 0.5, 1.0, 0.2215], ["Si", 0.6667, 0.3333, 0.2215], ["Si", 0.8333, 0.6667, 0.2215], ["Si", 0.8333, 0.1667, 0.2215], ["C", 0.1667, 0.6667, 0.2354], ["C", 0.3333, 0.0, 0.2354], ["C", 0.1667, 0.1667, 0.2354], ["C", 0.3333, 0.5, 0.2354], ["C", 0.5, 0.8333, 0.2354], ["C", 0.5, 0.3333, 0.2354], ["C", 0.6667, 0.6667, 0.2354], ["C", 0.8333, 0.0, 0.2354], ["C", 0.6667, 0.1667, 0.2354], ["C", 0.8333, 0.5, 0.2354], ["C", 0.0, 0.8333, 0.2354], ["C", 0.0, 0.3333, 0.2354], ["H", 0.1667, 0.6667, 0.2589], ["H", 0.3333, 0.0, 0.2589], ["H", 0.1667, 0.1667, 0.2589], ["H", 0.3333, 0.5, 0.2589], ["H", 0.5, 0.8333, 0.2589], ["H", 0.5, 0.3333, 0.2589], ["H", 0.6667, 0.6667, 0.2589], ["H", 0.8333, 0.0, 0.2589], ["H", 0.6667, 0.1667, 0.2589], ["H", 0.8333, 0.5, 0.2589], ["H", 0.0, 0.8333, 0.2589], ["H", 0.0, 0.3333, 0.2589], ["O", 0.8487, 0.6725, 0.6404], ["Mg", 0.1554, 0.6602, 0.6608], ["P", 0.6822, 0.8399, 0.8971], ["O", 0.6448, 0.9963, 0.6835], ["O", 0.833, 0.2002, 0.9652], ["P", 0.5562, 0.0231, 0.8491], ["Mg", 0.1538, 0.1586, 0.6652], ["O", 0.7268, 0.5257, 0.8035], ["O", 0.4614, 0.1103, 0.8459], ["O", 0.0136, 0.999, 0.9618], ["Mg", 0.8233, 0.173, 0.8966], ["Mg", 0.4638, 0.1522, 0.9365], ["P", 0.6428, 0.262, 0.7221], ["O", 0.8674, 0.6256, 0.8519], ["O", 0.6188, 0.0275, 0.8194], ["Mg", 0.3033, 0.0674, 0.7214], ["Mg", 0.681, 0.5112, 0.6589], ["O", 0.6721, 0.8406, 0.6386], ["Mg", 0.4968, 0.8484, 0.9428], ["O", 0.2109, 0.0771, 0.7956], ["Mg", 0.1851, 0.1635, 0.9417], ["O", 0.5072, 0.8762, 0.7602], ["O", 0.1222, 0.4852, 0.8016], ["O", 0.1363, 0.4206, 0.7296], ["O", 0.2253, 0.2869, 0.9057], ["O", 0.0142, 0.4905, 0.6396], ["O", 0.1723, 0.3385, 0.6391], ["O", 0.3045, 0.6041, 0.6937], ["O", 0.7648, 0.3032, 0.6999], ["O", 0.8495, 0.8386, 0.6921], ["Mg", 0.3935, 0.4499, 0.8277], ["O", 0.3176, 0.8278, 0.9184], ["O", 0.322, 0.1785, 0.6381], ["O", 0.613, 0.5829, 0.8452], ["O", 0.457, 0.6229, 0.8022], ["O", 0.2493, 0.442, 0.8574], ["O", 0.8184, 0.6683, 0.964], ["Mg", 0.8901, 0.9436, 0.7633], ["O", 0.2556, 0.0231, 0.9228], ["Mg", 0.3042, 0.496, 0.9446], ["Mg", 0.6407, 0.977, 0.7241], ["O", 0.4995, 0.2156, 0.7036], ["O", 0.34, 0.2255, 0.7498], ["O", 0.7372, 0.9834, 0.9136], ["Mg", 0.6451, 0.6553, 0.9449], ["O", 0.5046, 0.0179, 0.9631], ["P", 0.7384, 0.7294, 0.7133], ["O", 0.7346, 0.8641, 0.7911], ["O", 0.3143, 0.3789, 0.696], ["O", 0.5097, 0.2459, 0.896], ["Mg", 0.3473, 0.5031, 0.6567], ["Mg", 0.4803, 0.3908, 0.7223], ["O", 0.966, 0.4728, 0.9647], ["Mg", 0.6673, 0.1724, 0.6629], ["P", 0.3466, 0.8413, 0.7641], ["Mg", 0.05, 0.4108, 0.843], ["O", 0.9502, 0.5099, 0.7644], ["O", 0.6518, 0.5752, 0.6999], ["Mg", 0.6252, 0.7717, 0.8263], ["O", 0.2541, 0.6757, 0.7585], ["Mg", 0.0993, 0.6101, 0.7282], ["O", 0.1879, 0.0145, 0.687], ["O", 0.702, 0.8608, 0.8643], ["Mg", 0.2745, 0.9833, 0.8213], ["P", 0.9894, 0.5004, 0.7963], ["O", 0.1147, 0.8515, 0.847], ["Mg", 0.2841, 0.5204, 0.7774], ["P", 0.1816, 0.3793, 0.8882], ["P", 0.4996, 0.2586, 0.8636], ["P", 0.8312, 0.3354, 0.9522], ["Mg", 0.7881, 0.5519, 0.7629], ["O", 0.176, 0.8347, 0.963], ["O", 0.7602, 0.7616, 0.9102], ["O", 0.221, 0.5159, 0.9068], ["P", 0.2877, 0.485, 0.7149], ["O", 0.6557, 0.3932, 0.7399], ["O", 0.512, 0.5071, 0.6391], ["O", 0.6202, 0.1433, 0.7435], ["O", 0.6663, 0.3348, 0.64], ["P", 0.2011, 0.8625, 0.9284], ["O", 0.3405, 0.6718, 0.9645], ["Mg", 0.5156, 0.8512, 0.6567], ["O", 0.3525, 0.1923, 0.9654], ["O", 0.2678, 0.3331, 0.7913], ["P", 0.2268, 0.1924, 0.7743], ["O", 0.8174, 0.0648, 0.7474], ["O", 0.9944, 0.1767, 0.6859], ["O", 0.0796, 0.131, 0.7581], ["O", 0.659, 0.3759, 0.8515], ["O", 0.8795, 0.3875, 0.8169], ["O", 0.0267, 0.6585, 0.8088], ["O", 0.8172, 0.7275, 0.7429], ["O", 0.3276, 0.8794, 0.795], ["P", 0.7134, 0.5288, 0.8362], ["O", 0.1707, 0.8321, 0.6392], ["Mg", 0.9883, 0.2028, 0.7271], ["O", 0.8243, 0.3269, 0.9198], ["Mg", 0.9307, 0.8242, 0.9359], ["O", 0.8236, 0.165, 0.6382], ["O", 0.6487, 0.8222, 0.9644], ["O", 0.392, 0.292, 0.8505], ["O", 0.439, 0.8726, 0.8578], ["O", 0.4817, 0.5, 0.9634], ["Mg", 0.6906, 0.0336, 0.7809], ["Mg", 0.0127, 0.8206, 0.6714], ["Mg", 0.3228, 0.7107, 0.8852], ["O", 0.4, 0.5282, 0.7403], ["O", 0.6895, 0.3319, 0.9645], ["O", 0.017, 0.2948, 0.8797], ["O", 0.3388, 0.6758, 0.6395], ["O", 0.0579, 0.6817, 0.6942], ["O", 0.666, 0.1195, 0.8712], ["O", 0.0542, 0.77, 0.9148], ["Mg", 0.828, 0.9961, 0.6653], ["O", 0.163, 0.3216, 0.9645], ["O", 0.5186, 0.7401, 0.9067], ["P", 0.0347, 0.692, 0.8434], ["O", 0.488, 0.0088, 0.6391], ["Mg", 0.5667, 0.7261, 0.7664], ["Mg", 0.3196, 0.0188, 0.6568], ["Mg", 0.9923, 0.3143, 0.6582], ["O", 0.996, 0.0008, 0.6397], ["O", 0.0981, 0.6103, 0.8588], ["O", 0.3041, 0.9106, 0.7401], ["O", 0.6329, 0.7776, 0.724]]}, "structure_after_r2scan": {"lattice_angstrom": [[9.228, 5.328, 0.0], [-9.228, 5.328, 0.0], [0.0, 0.0, 45.464]], "sites_fractional": [["Si", 0.9985, 0.4942, 0.6032], ["Si", 0.1669, 0.8344, 0.6019], ["Si", 0.0004, 0.9992, 0.6036], ["Si", 0.166, 0.3318, 0.6026], ["Si", 0.3346, 0.6678, 0.6026], ["Si", 0.3326, 0.1723, 0.6023], ["Si", 0.5052, 0.5018, 0.6028], ["Si", 0.6711, 0.8329, 0.6026], ["Si", 0.498, 0.0025, 0.6019], ["Si", 0.6667, 0.3327, 0.6034], ["Si", 0.8394, 0.6687, 0.6039], ["Si", 0.8314, 0.1635, 0.6021], ["C", 0.1665, 0.6653, 0.5896], ["C", 0.3328, 0.0025, 0.5887], ["C", 0.1649, 0.1668, 0.5887], ["C", 0.3349, 0.5007, 0.5898], ["C", 0.501, 0.8345, 0.5896], ["C", 0.5019, 0.3347, 0.5888], ["C", 0.6708, 0.6671, 0.589], ["C", 0.8349, 0.9996, 0.5887], ["C", 0.6661, 0.1663, 0.5889], ["C", 0.8346, 0.4991, 0.5896], ["C", 0.0017, 0.8345, 0.5889], ["C", 0.9993, 0.3304, 0.5888], ["Si", 0.1663, 0.6661, 0.5476], ["Si", 0.3331, 0.0007, 0.5473], ["Si", 0.1658, 0.1664, 0.5474], ["Si", 0.3336, 0.5, 0.5477], ["Si", 0.5001, 0.8335, 0.5476], ["Si", 0.5006, 0.3337, 0.5475], ["Si", 0.6678, 0.6666, 0.5477], ["Si", 0.834, 0.9999, 0.5475], ["Si", 0.6664, 0.1668, 0.5474], ["Si", 0.8334, 0.4998, 0.5479], ["Si", 0.9999, 0.8335, 0.5475], ["Si", 0.9997, 0.3325, 0.5474], ["C", 0.1667, 0.5, 0.5337], ["C", 0.3333, 0.8333, 0.5337], ["C", 0.1667, 1.0, 0.5337], ["C", 0.3333, 0.3333, 0.5337], ["C", 0.5, 0.6667, 0.5337], ["C", 0.5, 0.1667, 0.5337], ["C", 0.6667, 0.5, 0.5337], ["C", 0.8333, 0.8333, 0.5337], ["C", 0.6667, 1.0, 0.5337], ["C", 0.8333, 0.3333, 0.5337], ["C", 0.0, 0.6667, 0.5337], ["C", 0.0, 0.1667, 0.5337], ["Si", 0.1667, 0.5, 0.492], ["Si", 0.3333, 0.8333, 0.492], ["Si", 0.1667, 1.0, 0.492], ["Si", 0.3333, 0.3333, 0.492], ["Si", 0.5, 0.6667, 0.492], ["Si", 0.5, 0.1667, 0.492], ["Si", 0.6667, 0.5, 0.492], ["Si", 0.8333, 0.8333, 0.492], ["Si", 0.6667, 1.0, 0.492], ["Si", 0.8333, 0.3333, 0.492], ["Si", 0.0, 0.6667, 0.492], ["Si", 0.0, 0.1667, 0.492], ["C", 0.1667, 0.6667, 0.4781], ["C", 0.3333, 0.0, 0.4781], ["C", 0.1667, 0.1667, 0.4781], ["C", 0.3333, 0.5, 0.4781], ["C", 0.5, 0.8333, 0.4781], ["C", 0.5, 0.3333, 0.4781], ["C", 0.6667, 0.6667, 0.4781], ["C", 0.8333, 0.0, 0.4781], ["C", 0.6667, 0.1667, 0.4781], ["C", 0.8333, 0.5, 0.4781], ["C", 0.0, 0.8333, 0.4781], ["C", 0.0, 0.3333, 0.4781], ["Si", 0.1667, 0.6667, 0.4366], ["Si", 0.3333, 0.0, 0.4366], ["Si", 0.1667, 0.1667, 0.4366], ["Si", 0.3333, 0.5, 0.4366], ["Si", 0.5, 0.8333, 0.4366], ["Si", 0.5, 0.3333, 0.4366], ["Si", 0.6667, 0.6667, 0.4366], ["Si", 0.8333, 0.0, 0.4366], ["Si", 0.6667, 0.1667, 0.4366], ["Si", 0.8333, 0.5, 0.4366], ["Si", 0.0, 0.8333, 0.4366], ["Si", 0.0, 0.3333, 0.4366], ["C", 1.0, 0.5, 0.4229], ["C", 0.1667, 0.8333, 0.4229], ["C", 0.0, 0.0, 0.4229], ["C", 0.1667, 0.3333, 0.4229], ["C", 0.3333, 0.6667, 0.4229], ["C", 0.3333, 0.1667, 0.4229], ["C", 0.5, 0.5, 0.4229], ["C", 0.6667, 0.8333, 0.4229], ["C", 0.5, 1.0, 0.4229], ["C", 0.6667, 0.3333, 0.4229], ["C", 0.8333, 0.6667, 0.4229], ["C", 0.8333, 0.1667, 0.4229], ["Si", 1.0, 0.5, 0.3812], ["Si", 0.1667, 0.8333, 0.3812], ["Si", 0.0, 0.0, 0.3812], ["Si", 0.1667, 0.3333, 0.3812], ["Si", 0.3333, 0.6667, 0.3812], ["Si", 0.3333, 0.1667, 0.3812], ["Si", 0.5, 0.5, 0.3812], ["Si", 0.6667, 0.8333, 0.3812], ["Si", 0.5, 1.0, 0.3812], ["Si", 0.6667, 0.3333, 0.3812], ["Si", 0.8333, 0.6667, 0.3812], ["Si", 0.8333, 0.1667, 0.3812], ["C", 0.1667, 0.6667, 0.3674], ["C", 0.3333, 0.0, 0.3674], ["C", 0.1667, 0.1667, 0.3674], ["C", 0.3333, 0.5, 0.3674], ["C", 0.5, 0.8333, 0.3674], ["C", 0.5, 0.3333, 0.3674], ["C", 0.6667, 0.6667, 0.3674], ["C", 0.8333, 0.0, 0.3674], ["C", 0.6667, 0.1667, 0.3674], ["C", 0.8333, 0.5, 0.3674], ["C", 0.0, 0.8333, 0.3674], ["C", 0.0, 0.3333, 0.3674], ["H", 0.1667, 0.6667, 0.3438], ["H", 0.3333, 0.0, 0.3438], ["H", 0.1667, 0.1667, 0.3438], ["H", 0.3333, 0.5, 0.3438], ["H", 0.5, 0.8333, 0.3438], ["H", 0.5, 0.3333, 0.3438], ["H", 0.6667, 0.6667, 0.3438], ["H", 0.8333, 0.0, 0.3438], ["H", 0.6667, 0.1667, 0.3438], ["H", 0.8333, 0.5, 0.3438], ["H", 0.0, 0.8333, 0.3438], ["H", 0.0, 0.3333, 0.3438], ["Si", 0.9962, 0.4967, 0.0013], ["Si", 0.1672, 0.8335, 0.9994], ["Si", 0.0019, 0.9985, 0.9981], ["Si", 0.1633, 0.3275, 0.0001], ["Si", 0.3322, 0.6647, 0.0001], ["Si", 0.336, 0.1694, 0.0005], ["Si", 0.4936, 0.4969, 1.0], ["Si", 0.662, 0.831, 0.9992], ["Si", 0.4989, 0.002, 0.9991], ["Si", 0.6676, 0.3335, 0.002], ["Si", 0.8314, 0.6687, 0.9994], ["Si", 0.8321, 0.1666, 0.0019], ["C", 0.164, 0.6648, 0.0128], ["C", 0.3325, 0.9998, 0.0134], ["C", 0.1658, 0.1638, 0.0139], ["C", 0.3289, 0.4969, 0.0142], ["C", 0.4979, 0.8346, 0.0135], ["C", 0.5025, 0.3351, 0.014], ["C", 0.6632, 0.665, 0.0136], ["C", 0.8332, 0.9989, 0.0122], ["C", 0.6652, 0.166, 0.0145], ["C", 0.8326, 0.5015, 0.0139], ["C", 0.0003, 0.8327, 0.013], ["C", 0.9992, 0.3323, 0.0144], ["Si", 0.166, 0.6662, 0.0551], ["Si", 0.3329, 0.9996, 0.0551], ["Si", 0.1662, 0.1656, 0.0552], ["Si", 0.3327, 0.4994, 0.0554], ["Si", 0.4996, 0.8336, 0.055], ["Si", 0.5008, 0.334, 0.0556], ["Si", 0.6657, 0.6662, 0.055], ["Si", 0.8335, 0.9996, 0.0548], ["Si", 0.6658, 0.1659, 0.0558], ["Si", 0.8331, 0.5007, 0.0556], ["Si", 0.0003, 0.8336, 0.0549], ["Si", 0.0004, 0.3333, 0.0558], ["C", 0.1667, 0.5, 0.0691], ["C", 0.3333, 0.8333, 0.0691], ["C", 0.1667, 1.0, 0.0691], ["C", 0.3333, 0.3333, 0.0691], ["C", 0.5, 0.6667, 0.0691], ["C", 0.5, 0.1667, 0.0691], ["C", 0.6667, 0.5, 0.0691], ["C", 0.8333, 0.8333, 0.0691], ["C", 0.6667, 1.0, 0.0691], ["C", 0.8333, 0.3333, 0.0691], ["C", 0.0, 0.6667, 0.0691], ["C", 0.0, 0.1667, 0.0691], ["Si", 0.1667, 0.5, 0.1108], ["Si", 0.3333, 0.8333, 0.1108], ["Si", 0.1667, 1.0, 0.1108], ["Si", 0.3333, 0.3333, 0.1108], ["Si", 0.5, 0.6667, 0.1108], ["Si", 0.5, 0.1667, 0.1108], ["Si", 0.6667, 0.5, 0.1108], ["Si", 0.8333, 0.8333, 0.1108], ["Si", 0.6667, 1.0, 0.1108], ["Si", 0.8333, 0.3333, 0.1108], ["Si", 0.0, 0.6667, 0.1108], ["Si", 0.0, 0.1667, 0.1108], ["C", 0.1667, 0.6667, 0.1246], ["C", 0.3333, 0.0, 0.1246], ["C", 0.1667, 0.1667, 0.1246], ["C", 0.3333, 0.5, 0.1246], ["C", 0.5, 0.8333, 0.1246], ["C", 0.5, 0.3333, 0.1246], ["C", 0.6667, 0.6667, 0.1246], ["C", 0.8333, 0.0, 0.1246], ["C", 0.6667, 0.1667, 0.1246], ["C", 0.8333, 0.5, 0.1246], ["C", 0.0, 0.8333, 0.1246], ["C", 0.0, 0.3333, 0.1246], ["Si", 0.1667, 0.6667, 0.1662], ["Si", 0.3333, 0.0, 0.1662], ["Si", 0.1667, 0.1667, 0.1662], ["Si", 0.3333, 0.5, 0.1662], ["Si", 0.5, 0.8333, 0.1662], ["Si", 0.5, 0.3333, 0.1662], ["Si", 0.6667, 0.6667, 0.1662], ["Si", 0.8333, 0.0, 0.1662], ["Si", 0.6667, 0.1667, 0.1662], ["Si", 0.8333, 0.5, 0.1662], ["Si", 0.0, 0.8333, 0.1662], ["Si", 0.0, 0.3333, 0.1662], ["C", 1.0, 0.5, 0.1799], ["C", 0.1667, 0.8333, 0.1799], ["C", 0.0, 0.0, 0.1799], ["C", 0.1667, 0.3333, 0.1799], ["C", 0.3333, 0.6667, 0.1799], ["C", 0.3333, 0.1667, 0.1799], ["C", 0.5, 0.5, 0.1799], ["C", 0.6667, 0.8333, 0.1799], ["C", 0.5, 1.0, 0.1799], ["C", 0.6667, 0.3333, 0.1799], ["C", 0.8333, 0.6667, 0.1799], ["C", 0.8333, 0.1667, 0.1799], ["Si", 1.0, 0.5, 0.2215], ["Si", 0.1667, 0.8333, 0.2215], ["Si", 0.0, 0.0, 0.2215], ["Si", 0.1667, 0.3333, 0.2215], ["Si", 0.3333, 0.6667, 0.2215], ["Si", 0.3333, 0.1667, 0.2215], ["Si", 0.5, 0.5, 0.2215], ["Si", 0.6667, 0.8333, 0.2215], ["Si", 0.5, 1.0, 0.2215], ["Si", 0.6667, 0.3333, 0.2215], ["Si", 0.8333, 0.6667, 0.2215], ["Si", 0.8333, 0.1667, 0.2215], ["C", 0.1667, 0.6667, 0.2354], ["C", 0.3333, 0.0, 0.2354], ["C", 0.1667, 0.1667, 0.2354], ["C", 0.3333, 0.5, 0.2354], ["C", 0.5, 0.8333, 0.2354], ["C", 0.5, 0.3333, 0.2354], ["C", 0.6667, 0.6667, 0.2354], ["C", 0.8333, 0.0, 0.2354], ["C", 0.6667, 0.1667, 0.2354], ["C", 0.8333, 0.5, 0.2354], ["C", 0.0, 0.8333, 0.2354], ["C", 0.0, 0.3333, 0.2354], ["H", 0.1667, 0.6667, 0.2589], ["H", 0.3333, 0.0, 0.2589], ["H", 0.1667, 0.1667, 0.2589], ["H", 0.3333, 0.5, 0.2589], ["H", 0.5, 0.8333, 0.2589], ["H", 0.5, 0.3333, 0.2589], ["H", 0.6667, 0.6667, 0.2589], ["H", 0.8333, 0.0, 0.2589], ["H", 0.6667, 0.1667, 0.2589], ["H", 0.8333, 0.5, 0.2589], ["H", 0.0, 0.8333, 0.2589], ["H", 0.0, 0.3333, 0.2589], ["O", 0.8501, 0.6696, 0.6396], ["Mg", 0.15, 0.6582, 0.6574], ["P", 0.6921, 0.8204, 0.8953], ["O", 0.6458, 0.9871, 0.6839], ["O", 0.8305, 0.1926, 0.9651], ["P", 0.5639, 0.9975, 0.8515], ["Mg", 0.1578, 0.1564, 0.6652], ["O", 0.7319, 0.5009, 0.8027], ["O", 0.473, 0.0883, 0.848], ["O", 0.013, 0.9976, 0.9621], ["Mg", 0.8354, 0.1534, 0.8993], ["Mg", 0.4627, 0.1448, 0.937], ["P", 0.6503, 0.248, 0.72], ["O", 0.869, 0.6031, 0.8511], ["O", 0.6444, 0.0239, 0.8231], ["Mg", 0.31, 0.047, 0.7213], ["Mg", 0.6819, 0.5075, 0.6575], ["O", 0.6741, 0.8378, 0.6382], ["Mg", 0.4833, 0.8364, 0.9438], ["O", 0.2444, 0.0594, 0.7953], ["Mg", 0.1852, 0.1568, 0.9425], ["O", 0.5187, 0.865, 0.7608], ["O", 0.1304, 0.4684, 0.8021], ["O", 0.1531, 0.3762, 0.7358], ["O", 0.2303, 0.271, 0.9056], ["O", 0.0093, 0.4829, 0.6391], ["O", 0.1682, 0.334, 0.6393], ["O", 0.2787, 0.5723, 0.6978], ["O", 0.7724, 0.2941, 0.6977], ["O", 0.8543, 0.8306, 0.6921], ["Mg", 0.3901, 0.4158, 0.8264], ["O", 0.3005, 0.8119, 0.9178], ["O", 0.3227, 0.1759, 0.6378], ["O", 0.6114, 0.5501, 0.8442], ["O", 0.4548, 0.588, 0.8008], ["O", 0.2497, 0.4124, 0.8561], ["O", 0.8237, 0.6751, 0.9639], ["Mg", 0.8886, 0.9101, 0.7639], ["O", 0.2562, 0.0184, 0.9228], ["Mg", 0.3037, 0.4874, 0.9453], ["Mg", 0.6554, 0.9683, 0.7248], ["O", 0.5053, 0.1982, 0.7015], ["O", 0.3473, 0.2081, 0.7487], ["O", 0.8126, 0.9643, 0.9091], ["Mg", 0.6443, 0.6449, 0.947], ["O", 0.5031, 0.0115, 0.9629], ["P", 0.7451, 0.7165, 0.7129], ["O", 0.7306, 0.8318, 0.7912], ["O", 0.3216, 0.3663, 0.6945], ["O", 0.519, 0.2312, 0.8963], ["Mg", 0.3439, 0.4949, 0.6571], ["Mg", 0.4865, 0.3737, 0.7207], ["O", 0.9641, 0.4661, 0.9641], ["Mg", 0.6663, 0.1651, 0.662], ["P", 0.3565, 0.8191, 0.7651], ["Mg", 0.0547, 0.3926, 0.8432], ["O", 0.9595, 0.4914, 0.7643], ["O", 0.6581, 0.5649, 0.6986], ["Mg", 0.6204, 0.73, 0.8255], ["O", 0.2712, 0.6547, 0.7585], ["Mg", 0.1561, 0.6575, 0.724], ["O", 0.1943, 0.0121, 0.6872], ["O", 0.6964, 0.8274, 0.8623], ["Mg", 0.2882, 0.9598, 0.8235], ["P", 0.9956, 0.479, 0.796], ["O", 0.1149, 0.8313, 0.8464], ["Mg", 0.2789, 0.4831, 0.7761], ["P", 0.1908, 0.3649, 0.8878], ["P", 0.5067, 0.2375, 0.864], ["P", 0.8298, 0.328, 0.9518], ["Mg", 0.7979, 0.5304, 0.7617], ["O", 0.1753, 0.8296, 0.9631], ["O", 0.7289, 0.7083, 0.9086], ["O", 0.246, 0.5095, 0.9049], ["P", 0.289, 0.4577, 0.7167], ["O", 0.661, 0.3775, 0.7379], ["O", 0.511, 0.5052, 0.6389], ["O", 0.6271, 0.1289, 0.741], ["O", 0.6652, 0.3298, 0.6395], ["P", 0.1914, 0.8563, 0.9286], ["O", 0.3351, 0.662, 0.9645], ["Mg", 0.5187, 0.8483, 0.6561], ["O", 0.3535, 0.1889, 0.9655], ["O", 0.2597, 0.2979, 0.7909], ["P", 0.2356, 0.1622, 0.7741], ["O", 0.8271, 0.0459, 0.7499], ["O", 0.996, 0.1683, 0.6867], ["O", 0.086, 0.0818, 0.7584], ["O", 0.6652, 0.3502, 0.8508], ["O", 0.8856, 0.3643, 0.8164], ["O", 0.0309, 0.637, 0.8088], ["O", 0.8242, 0.7081, 0.7418], ["O", 0.3349, 0.8562, 0.7956], ["P", 0.7166, 0.5023, 0.8354], ["O", 0.1729, 0.8352, 0.6382], ["Mg", 0.9997, 0.1724, 0.7288], ["O", 0.8237, 0.3122, 0.9195], ["Mg", 0.9137, 0.8347, 0.9333], ["O", 0.8258, 0.1612, 0.6384], ["O", 0.6478, 0.8196, 0.9636], ["O", 0.3964, 0.2643, 0.85], ["O", 0.4349, 0.8458, 0.8545], ["O", 0.478, 0.4927, 0.9639], ["Mg", 0.7014, 0.0052, 0.7842], ["Mg", 0.0169, 0.8237, 0.6695], ["Mg", 0.325, 0.7055, 0.8855], ["O", 0.416, 0.5118, 0.7392], ["O", 0.6892, 0.3269, 0.9639], ["O", 0.0241, 0.288, 0.8815], ["O", 0.338, 0.671, 0.6403], ["O", 0.0714, 0.6913, 0.6918], ["O", 0.6562, 0.0686, 0.8779], ["O", 0.0424, 0.7741, 0.9154], ["Mg", 0.8302, 0.9905, 0.6649], ["O", 0.1601, 0.3159, 0.9644], ["O", 0.5354, 0.7746, 0.9065], ["P", 0.0372, 0.6715, 0.8431], ["O", 0.4897, 0.0048, 0.6388], ["Mg", 0.5618, 0.6986, 0.7655], ["Mg", 0.3246, 0.0192, 0.6566], ["Mg", 0.9888, 0.3104, 0.6604], ["O", 0.9986, 0.9966, 0.6397], ["O", 0.1011, 0.5922, 0.8593], ["O", 0.3011, 0.877, 0.7399], ["O", 0.6417, 0.7657, 0.7244]]}, "definitions": "The barrier for holes is the channel's valence edge less the insulator's, and that for electrons is the insulator's conduction edge less the channel's. By our own rule, the glass's valence edge passes over one filled level for every 20 anions, which in oxides usually puts it 0.2 to 0.7 eV under the highest, and with nitrogen can put it further. Its conduction edge passes over up to as many empty levels that are spread over fewer than ten atoms.", "run_times": ["r²SCAN and HSE06 on the channel's crystal (8 atoms): 8 s on 16 vCPUs (Intel Xeon).", "melt, quench and vibrations of the glass with PET-MAD, 6 runs (115 atoms): 2,301 to 2,423 s each on 4 vCPUs (AMD EPYC).", "r²SCAN relaxation of the glass in the DFT code, 6 runs (115 atoms): 158 to 1,501 s each on 16 vCPUs (Intel Xeon).", "levels of the glass in the DFT code, once with HSE06 and twice with dielectric-dependent PBE0, 6 runs (115 atoms): 297 to 558 s each on 16 vCPUs (Intel Xeon).", "melt and quench of the insulator on the channel with PET-MAD, 10 runs (293 atoms): 1,049 to 2,236 s each on 16 vCPUs (AMD EPYC).", "r²SCAN relaxation of the stack in the DFT code, 10 runs (389 atoms): 240 to 535 s each on 16 vCPUs (Intel Xeon)."]}